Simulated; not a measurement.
{"material": "amorphous Al₆₄Hf₃₆ oxynitride with 31% N", "family": "amorphous high-κ oxides", "design": {"base": "Al", "second": "Hf", "second_percent": 36, "third": null, "third_percent": 0, "fourth": null, "fourth_percent": 0, "nitrogen": 31}, "nominal_atomic_percent": {"Al": 26.07, "Hf": 14.67, "N": 18.37, "O": 40.89}, "method": "One cell of this glass, which learned potentials quenched from the melt and DFT then relaxed. One cell's values scatter about the glass's. Springs kept the hot anions from pairing. So fast a quench leaves more disorder than a real glass has, and the composition may really crystallise or unmix. VASP then calculated the cells in r²SCAN+rVV10 at one k-point, without spin. A cell counts as relaxed if no force is over 0.15 eV/Å. A learned potential proposes how the ions follow a strain or a field, and directions in which it slides are pinned. That can leave one cell's modulus a fifth too high. The moduli are Voigt's averages, an upper bound. Neighbours are counted within 1.32 times the cation's usual distance to its three nearest anions, and their means are over the cations. The mean bond length averages each kind of bond's median. The formation energy is from the elements' crystals and molecules, whose runs had their own cutoff and k-meshes, with no correction. The electrons' responses are plain r²SCAN's. The spectrum is of independent electrons on a finer mesh, with the empty bands raised by HSE06's shift. Tauc's line is fitted where α is 30,000 to 200,000 per cm, and no gap is given where it ends well below the cells' lowest transitions. The index is at 633 nm, from ε∞ in a finite field, with that spectrum's dispersion.", "check_against_measurements": {"summary": "Against measurements on dense films and bulk glasses of oxides and oxynitrides, this method's mean error, and its root-mean-square error in a change, were: density 1% low and 5% (45 cases); Young's modulus 18% low and 21% (29 cases); index 1% high and 3% (34 cases); dielectric constant κ 3% low and 37% (76 cases); Tauc gap 13% low and 23% (31 cases, and 1 with no value). Over amorphous materials of all sorts, they were 1% high and 2% for 50 bond lengths, and 1% high and 13% for 53 coordination numbers. No formation energy or thermal conductivity was compared.", "properties": {"density": {"bar": "met", "least_change_taken_as_resolved": "12%"}, "Young's modulus": {"bar": "missed, with an error in a change of 21% (23% among films), against a bar of 11% and 64% for predicting no change", "least_change_taken_as_resolved": "26%"}, "refractive index": {"bar": "missed, with an error in a change of 4.1% among films, against a bar of 3.5% and 19% for predicting no change", "least_change_taken_as_resolved": "7%"}, "dielectric constant κ": {"bar": "missed, with an error in a change of 37% (45% among films), against a bar of 15% and 90% for predicting no change", "least_change_taken_as_resolved": "57%"}, "Tauc gap": {"bar": "missed, with an error in a change of 23%, against a bar of 9% and 39% for predicting no change", "least_change_taken_as_resolved": "26%"}, "mean bond length": {"bar": "missed, with an error in a change of 2.7% among films, against a bar of 2% and 22% for predicting no change", "least_change_taken_as_resolved": "4%"}, "mean coordination number": {"bar": "missed, with an error in a change of 13% (15% among films), against a bar of 10% and 69% for predicting no change", "least_change_taken_as_resolved": "17%"}}}, "atoms_in_the_cell": {"Al": 27, "Hf": 15, "N": 19, "O": 42}, "density_g_per_cm3": 6.085, "youngs_modulus_gpa": 161.538, "mean_coordination": 4.976, "mean_bond_length_angstrom": 1.958, "formation_energy_ev_per_atom": -2.73, "static_dielectric_constant": 14.517, "refractive_index": 2.045, "tauc_gap_ev": 4.177, "bulk_modulus_gpa": 137.007, "shear_modulus_gpa": 61.964, "electronic_dielectric_constant": 4.037, "hse06_gap_between_levels_at_gamma_ev": 4.186, "failures": [], "structure_from_the_learned_potential": {"cubic_cell_side_angstrom": 10.586, "positions_angstrom": {"Al": [[3.788, 8.661, 9.651], [0.918, 9.106, 3.215], [10.449, 3.578, 8.464], [1.224, 0.466, 4.834], [8.656, 5.501, 0.013], [10.131, 3.536, 1.976], [4.78, 8.919, 1.929], [2.875, 1.122, 2.69], [6.177, 9.34, 4.89], [0.239, 6.284, 3.631], [7.649, 5.991, 8.182], [3.216, 5.588, 4.292], [4.074, 2.52, 5.43], [10.354, 5.997, 6.78], [10.519, 0.502, 1.657], [3.415, 10.494, 7.149], [2.678, 6.595, 1.199], [7.253, 10.161, 7.786], [3.035, 6.255, 7.245], [10.447, 7.688, 1.132], [2.996, 3.089, 7.764], [1.044, 5.959, 9.473], [5.315, 8.232, 7.462], [10.03, 0.864, 7.313], [7.415, 10.195, 1.964], [8.243, 7.302, 5.738], [7.623, 7.409, 2.774]], "Hf": [[5.522, 5.058, 6.188], [8.396, 0.929, 10.108], [7.417, 2.518, 7.034], [7.1, 8.18, 10.277], [0.751, 3.458, 4.979], [4.701, 5.738, 9.443], [8.866, 0.93, 4.363], [8.056, 4.404, 3.809], [5.234, 0.707, 9.899], [5.211, 4.612, 2.339], [2.789, 3.499, 0.394], [10.018, 8.543, 8.774], [3.255, 8.639, 4.923], [1.536, 0.93, 9.713], [5.632, 1.494, 2.686]], "N": [[6.687, 0.98, 0.803], [6.67, 8.565, 1.642], [8.997, 7.098, 7.505], [6.679, 1.234, 8.531], [10.038, 4.449, 3.59], [7.002, 0.188, 3.71], [3.79, 7.979, 0.741], [1.524, 2.825, 8.869], [6.937, 6.138, 9.884], [5.631, 9.252, 9.181], [3.836, 6.646, 5.628], [4.657, 9.479, 6.248], [2.645, 5.474, 10.272], [9.999, 5.056, 9.405], [10.347, 10.234, 3.996], [4.074, 4.668, 7.804], [8.335, 9.636, 9.215], [0.37, 10.325, 8.364], [3.838, 7.408, 8.394]], "O": [[6.806, 5.826, 2.697], [7.429, 8.098, 4.371], [7.282, 4.358, 7.647], [3.779, 1.603, 7.082], [3.909, 2.742, 2.064], [9.024, 7.385, 0.09], [1.527, 7.734, 4.084], [2.563, 3.382, 6.008], [1.028, 6.551, 1.858], [0.152, 1.558, 5.864], [7.372, 5.615, 5.303], [2.389, 10.103, 3.527], [0.774, 7.657, 9.994], [8.695, 4.327, 1.304], [9.653, 1.888, 2.63], [1.305, 6.311, 7.64], [7.013, 8.87, 6.589], [3.157, 10.232, 8.981], [10.289, 1.381, 0.024], [4.494, 4.319, 4.412], [4.845, 8.745, 3.691], [6.135, 6.62, 7.401], [3.594, 5.86, 2.576], [1.128, 3.633, 1.331], [1.783, 0.977, 1.234], [4.383, 0.096, 1.699], [1.56, 5.252, 4.49], [0.555, 9.274, 1.526], [4.886, 4.428, 0.425], [9.257, 2.213, 8.291], [10.435, 4.215, 6.728], [3.71, 2.01, 9.879], [4.25, 1.332, 4.154], [6.59, 3.22, 2.947], [8.931, 10.317, 1.21], [1.708, 1.948, 3.896], [5.711, 2.981, 6.065], [9.895, 6.679, 5.196], [2.096, 10.064, 6.054], [8.298, 2.807, 5.131], [9.399, 7.266, 2.64], [8.404, 0.509, 6.538]]}}, "structure_relaxed_by_dft": {"cubic_cell_side_angstrom": 10.583, "positions_angstrom": {"Al": [[3.776, 8.655, 9.647], [0.913, 9.096, 3.213], [10.433, 3.581, 8.467], [1.229, 0.462, 4.832], [8.655, 5.514, 0.032], [10.138, 3.539, 1.982], [4.781, 8.917, 1.933], [2.892, 1.109, 2.692], [6.173, 9.33, 4.885], [0.245, 6.276, 3.634], [7.653, 5.981, 8.19], [3.215, 5.581, 4.292], [4.075, 2.516, 5.417], [10.347, 5.996, 6.767], [10.519, 0.515, 1.659], [3.414, 10.486, 7.145], [2.68, 6.594, 1.202], [7.249, 10.152, 7.771], [3.031, 6.246, 7.244], [10.453, 7.69, 1.13], [2.995, 3.086, 7.761], [1.045, 5.958, 9.471], [5.309, 8.224, 7.466], [10.019, 0.864, 7.315], [7.415, 10.197, 1.963], [8.23, 7.298, 5.736], [7.618, 7.412, 2.77]], "Hf": [[5.518, 5.059, 6.194], [8.395, 0.923, 10.092], [7.419, 2.52, 7.023], [7.107, 8.193, 10.268], [0.749, 3.449, 4.984], [4.711, 5.747, 9.435], [8.87, 0.933, 4.369], [8.055, 4.41, 3.792], [5.226, 0.696, 9.86], [5.206, 4.614, 2.341], [2.799, 3.506, 0.392], [10.018, 8.528, 8.771], [3.252, 8.633, 4.922], [1.54, 0.943, 9.718], [5.634, 1.497, 2.659]], "N": [[6.674, 0.958, 0.78], [6.665, 8.565, 1.643], [8.988, 7.098, 7.501], [6.686, 1.224, 8.524], [10.044, 4.448, 3.6], [6.999, 0.189, 3.709], [3.793, 7.976, 0.741], [1.516, 2.838, 8.867], [6.948, 6.138, 9.902], [5.626, 9.236, 9.17], [3.845, 6.635, 5.631], [4.662, 9.476, 6.242], [2.648, 5.481, 10.268], [9.985, 5.066, 9.411], [10.345, 10.233, 3.993], [4.069, 4.66, 7.814], [8.327, 9.622, 9.2], [0.361, 10.322, 8.38], [3.823, 7.411, 8.38]], "O": [[6.791, 5.835, 2.705], [7.427, 8.097, 4.364], [7.271, 4.352, 7.657], [3.767, 1.598, 7.072], [3.921, 2.743, 2.057], [9.036, 7.413, 0.074], [1.526, 7.725, 4.086], [2.569, 3.385, 6.002], [1.029, 6.554, 1.861], [0.145, 1.547, 5.862], [7.369, 5.618, 5.312], [2.388, 10.091, 3.528], [0.791, 7.66, 9.994], [8.694, 4.346, 1.335], [9.656, 1.897, 2.638], [1.301, 6.292, 7.636], [7.009, 8.855, 6.588], [3.166, 10.23, 8.98], [10.292, 1.398, 0.028], [4.493, 4.311, 4.411], [4.841, 8.724, 3.695], [6.121, 6.609, 7.437], [3.59, 5.856, 2.578], [1.134, 3.646, 1.331], [1.783, 0.981, 1.243], [4.372, 0.091, 1.712], [1.561, 5.241, 4.492], [0.552, 9.281, 1.523], [4.873, 4.439, 0.422], [9.248, 2.216, 8.287], [10.426, 4.211, 6.731], [3.688, 1.998, 9.871], [4.255, 1.325, 4.142], [6.591, 3.221, 2.935], [8.928, 10.331, 1.203], [1.715, 1.943, 3.898], [5.705, 2.976, 6.069], [9.892, 6.688, 5.193], [2.094, 10.055, 6.052], [8.301, 2.815, 5.124], [9.394, 7.261, 2.626], [8.398, 0.503, 6.53]]}}, "run_times": ["melt and quench on the learned potential PET-MAD-S 1.6 (with VASP's single points, to correct its pressure), 6 runs (101 to 103 atoms): 4,886 to 5,240 s each on 4 vCPUs (AMD EPYC).", "r²SCAN+rVV10 relaxation in VASP, 6 runs (101 to 103 atoms): 230 to 739 s each on 16 vCPUs (AMD EPYC, Intel Xeon).", "r²SCAN response to a field in VASP, 4 runs (101 to 103 atoms): 1,031 to 1,558 s each on 16 vCPUs (AMD EPYC).", "r²SCAN+rVV10 force constants in VASP, 4 runs (101 to 103 atoms): 389 to 838 s each on 16 vCPUs (AMD EPYC, Intel Xeon).", "r²SCAN+rVV10 elastic constants in VASP, 6 runs (101 to 103 atoms): 599 to 1,232 s each on 16 vCPUs (AMD EPYC, Intel Xeon).", "HSE06 levels in VASP, 4 runs (101 to 103 atoms): 101 to 220 s each on 16 vCPUs (AMD EPYC, Intel Xeon).", "r²SCAN optical spectrum in VASP, 4 runs (101 to 103 atoms): 435 to 593 s each on 16 vCPUs (AMD EPYC, Intel Xeon)."]}